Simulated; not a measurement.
{"formula": "BaSr3F8", "space_group": "Pm-3m", "property": "point defect", "of": {"defect": "K on Ba's site"}, "method": {"name": "HSE06 supercell at one k-point, with the atoms held where r²SCAN left them after a search in PBEsol, and corrected for its size", "program": "VASP 6.6.1, with our DFT code for the band gap and the permittivities, and pydefect 0.10.1 for the correction", "known_error": "Only two deep acceptors' levels were checked, which were 0.06 and 0.13 eV deeper than measured; it binds localised holes less deeply than our study in r²SCAN, by up to 2 eV in the widest gaps."}, "notes": ["Charges from +1 to −1 were calculated, in a supercell of 48 atoms whose images lie 10.2 Å apart. There, at one mean-value k-point, away from Γ, VASP relaxed eight defect structures with PBEsol, and then, with r²SCAN, the best at each charge that the defect held. A relaxation stops, often at its first step in the second functional, once it is predicted to gain under 4 meV more in the first or 8 meV in the second, and that gain is counted. One that runs out of steps may have up to 50 meV left. The size correction (after Kumagai and Oba) uses a static permittivity of 7.0.", "Only the nearest neighbours are listed, so longer bonds may be left out.", "The remaining notes are on the crystal's structure and ground state.", "The gap of a halide in r²SCAN is typically 25 to 35% too narrow, by our tests."], "caution": "Some of these results are doubtful; see the notes after them.", "structure": {"cell": {"a": 5.894}, "sites": [["Ba", "1a", 0, 0, 0], ["Sr", "3c", 0, 0.5, 0.5], ["F", "8g", 0.2574, 0.2574, 0.2574]], "relaxed_in": "r²SCAN", "starting_structure": "a calculated one from the Alexandria database"}, "values": {"host_band_gap_eV": 8.62, "stable_charges": [0, -1], "further_charges_may_be_stable": true, "transition_levels": [{"charges": "0/-1", "above_valence_band_eV": 0.99, "below_conduction_band_eV": 7.64}]}, "ground_state": {"method": "r²SCAN", "program": "our DFT code", "energy_above_hull_meV_per_atom": 14, "magnetic_order": "none"}, "notes_on_the_results": {"notes": ["VASP then ran HSE06 on two of the defect's structures and on the perfect cell, with the atoms held. Those are the states that were stable in r²SCAN or might become so, and the hybrid hasn't tested any other charge. The valence-band top is the perfect cell's highest level, moved by r²SCAN's step from its k-point to the true top, and the gap of 8.6 eV is HSE06's by our DFT code.", "As the Fermi level rises through the gap, the defect's charge goes from 0 to −1. (0/−1) lies 0.99 eV above the valence-band top and 7.64 eV below the conduction-band bottom. No positive state was found to be stable in the gap (but no starting structure put a second hole into the first one's distortion).", "Counting from the valence-band top, the study from r²SCAN's energies, in the same gap, has (0/−1) at 2.41 eV. That study's energy at a charge of 0 isn't plain r²SCAN's, whose self-interaction tends to spread a carrier. The trapped hole's energy is taken from its orbital, as calculated in the same structure without that carrier.", "At a charge of −1, it has 8 F at 2.68 Å, where Ba had 8 F at 2.63 Å. At a charge of 0, with one unpaired electron and 98% of the atoms' spin on two F, it has 8 F at 2.57 to 2.67 Å, where Ba had 8 F at 2.63 Å, and lies 0.3 Å off the site.", "With self-interaction taken out, the study in r²SCAN traps a hole 2.41 eV from the valence-band top, at a charge of 0. Methods can differ by half an eV or more on such a carrier, even on one structure.", "HSE06 often makes so wide a gap too narrow, by a few tenths of an eV or, in the widest, by over 2 eV, so levels may lie further from one edge or both than is given, and one just inside the true gap may be missed."]}, "run_times": {"this_property": ["Our DFT code, r²SCAN single point (12 atoms, 54 k-points): 6 s on 4 vCPUs (AMD EPYC).", "Our DFT code, HSE06 single point (12 atoms, 32 k-points): 12 s on 16 vCPUs (AMD EPYC).", "Our DFT code, r²SCAN single point with band energies (12 atoms, 5×5×5 k-mesh, bands at 4 k-points): 7 s on 4 vCPUs (AMD EPYC).", "Our DFT code, r²SCAN DFPT Γ-point phonons, permittivity and Born charges with their ground state (12 atoms, 54 k-points, further k-points of its own for the field's response): 15 s on 16 vCPUs (AMD EPYC).", "pydefect, finite-size charge corrections, 14 runs: 2 to 3 s each on 4 vCPUs (AMD EPYC), summing to 36 s.", "Its runs, timed or not, include those on the perfect crystal, and the semilocal search for the defect's structures."]}}